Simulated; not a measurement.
{"formula": "CuMnS2", "space_group": "I-42d", "property": "optical response and colour of a metal", "method": {"name": "r²SCAN", "program": "dft", "known_error": "In our tests on 21 metals, its reflectance near 633 nm missed the measured one by 4 percentage points in the median, but by 19 to 28 in copper, TiN and AuAl₂, and in an earlier test by 38 in VN."}, "notes": ["The spectrum is that of independent particles, without local fields or spin–orbit coupling. The free electrons' damping isn't calculated, but taken as 0.1 eV. The transitions between bands are smeared by 0.1 eV, and their lifetimes, which would smooth peaks and dips, are left out.", "A reflectance is a flat surface's at normal incidence, and the colour is that of its mirror reflection in daylight. They and ε are means over polarisations. The film is free-standing and has that mean ε, and the sunlight is AM1.5G. The sphere is far smaller than the wavelength, and a value for a range is a mean over photon energy. The dip is the lowest clear local minimum from 390 to 750 nm, and its place is only rough.", "r²SCAN puts the filled d bands of Cu too high, so any transitions from them begin too low, in a true metal by some tenths of an eV. These are the figures of the magnetic order that is given, and can change much with that order. The plasma energy and colour can be far off if the moments are false.", "The lowest plasmon is taken as the first energy at which ε₁ rises through zero with an ε₂ under 2, or under 5 if that zero is sharp. The strongest peak of energy loss can lie far higher.", "The remaining notes are on the crystal's structure and ground state.", "Without a U, r²SCAN can turn an insulating sulfide or selenide with moments into a metal, as r²SCAN did GaV₄S₈ in our tests, though most such metals had no gap in HSE06 either.", "r²SCAN can give a metal moments that are too large, or that the real one lacks, and can choose the wrong order."], "caution": "The crystal's structure or ground state is in some doubt; see the notes after the results.", "structure": {"cell": {"a": 5.317, "c": 10.72}, "sites": [["Cu", "4a", 0, 0, 0], ["Mn", "4b", 0, 0, 0.5], ["S", "8d", 0.2386, 0.25, 0.125]], "relaxed_in": "r²SCAN", "starting_structure": "a calculated one from the Open Quantum Materials Database"}, "values": {"unscreened_plasma_energy_of_free_electrons_eV": 3.6, "least_unscreened_plasma_energy_over_polarisations_eV": 3.5, "polarisation_of_plasmon_and_onset": "none, as they are those of the mean ε", "lowest_plasmon_eV": 1.63, "interband_onset_eV": null, "width_of_clear_window_above_plasmon_eV": 0.67, "reflectance_percent": {"450 nm": 24, "550 nm": 16, "633 nm": 6, "650 nm": 5}, "permittivity_at_633_nm": {"ε1": 2.7, "ε2": 0.52}, "dip_in_reflectance": {"wavelength_nm": 700, "reflectance_percent": 2}, "interband_ε2": {"0.5 eV": 15, "0.75 eV": 3.9, "1 eV": 1.6, "1.25 eV": 0.83, "1.5 eV": 0.45, "2 eV": 0.34, "3 eV": 6.4, "5 eV": 2.0}, "colour_CIELAB": {"L*": 46, "a*": -10, "b*": -18, "C*": 21}, "sunlight_absorbed_by_an_opaque_piece_percent": 57, "daylight_through_a_10_nm_film_percent": 84, "width_of_hyperbolic_range_eV": 0.0, "absorption_of_a_small_sphere_in_water_um2_per_um3": {"400 to 700 nm": 7.7, "700 to 1350 nm": 30}, "mean_interband_ε2_from_800_to_2500_nm": 3.2}, "ground_state": {"method": "r²SCAN", "program": "dft", "energy_above_hull_meV_per_atom": 14, "magnetic_order": "ferromagnetic"}, "notes_on_the_results": {"notes": ["The free electrons' plasma energy is 3.60 eV (3.5 across c and 3.8 along c). With the transitions between bands, the lowest plasmon lies at 1.63 eV, where the mean ε₁ rises through zero and ε₂, with the free electrons' part, is 0.72. By axis, the lowest plasmons are: 1.62 eV across c and 1.64 eV along c.", "Up to 8 eV, the mean ε₂ of the transitions between bands has local peaks of 6.3 at 3.0 eV, 4.7 at 4.0 eV and 8.1 at 6.0 eV. It is already over 1 at 0.3 eV, the lowest energy that is looked at, so no onset is given. But it falls under 1 higher up. Counting only energies below 5 eV, it stays there longest from 1.18 eV, and that stretch ends at 2.30 eV. It stays under 1 from the plasmon up to 2.30 eV, which is a clear window of 0.67 eV.", "Between 0.5 and 5 eV, a small sphere of it in water absorbs with its most prominent peak at 1.36 eV, where its cross-section for each volume is 127 μm² per μm³ and ε is −3.4 + 1.1i. The sphere's plasmon needs ε₁ near −3.5 and a small ε₂.", "The remaining notes are on the crystal's structure and ground state.", "The Mn ions lie on a symmetry axis and, by a rough count from the net moment, may have their d level partly filled, and no run started from a Jahn–Teller distortion that alternates from ion to ion. So r²SCAN could have missed a gap that needs such a distortion, or an order of the orbitals or charges."]}, "run_times": {"this_property": ["r²SCAN single point with independent-particle optics (8 atoms, 600 k-points, 107 bands, k·p interpolation between the k-points, spin-polarised): 2.5 min on 4 vCPUs (AMD EPYC)."]}}